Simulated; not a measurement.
{"formula": "AgMnBr5", "space_group": "P1", "property": "band gap", "method": {"name": "HSE06, without phonons or spin–orbit coupling", "program": "dft", "known_error": "In our tests on 44 magnetic insulators of 3d metals, HSE06 missed the measured gap, mostly an edge of absorption, by 0.7 eV on average, and was usually too wide."}, "notes": ["Whether the gap is direct is judged in the zone of the magnetic cell, which is twice as large as the crystal's primitive cell and folds its bands.", "HSE06 can hold up moments and open a false gap in a compound that is really a metal, as many with one d electron or a mixed valence are.", "The remaining notes are on the crystal's structure and ground state.", "r²SCAN+U+rVV10 can choose the wrong magnetic order, or give one to a crystal that really has none."], "caution": "The crystal's structure or ground state is in some doubt; see the notes after the results.", "values": {"band_gap_eV": 0.91, "gap_type": "indirect, but nearly direct", "least_direct_gap_eV": 0.93, "sizes_of_the_largest_moments_within_atomic_spheres_μB": {"Mn": 3.92, "Ag": 0.29, "Br": 0.23}}, "structure": {"cell": {"a": 6.351, "b": 6.81, "c": 10.639, "alpha": 108.65, "beta": 97.11, "gamma": 105.13}, "sites": [["Ag", "1a", 0, 0, 0], ["Ag", "1a", 0.2639, 0.0592, 0.4532], ["Mn", "1a", 0.5815, 0.0018, 0.7652], ["Mn", "1a", 0.6688, 0.9974, 0.2468], ["Br", "1a", 0.027, 0.2557, 0.2459], ["Br", "1a", 0.2875, 0.7667, 0.2279], ["Br", "1a", 0.3, 0.6893, 0.5911], ["Br", "1a", 0.3937, 0.253, 0.715], ["Br", "1a", 0.4386, 0.0543, 0.9952], ["Br", "1a", 0.6125, 0.3159, 0.4124], ["Br", "1a", 0.7201, 0.6925, 0.0716], ["Br", "1a", 0.817, 0.7581, 0.7518], ["Br", "1a", 0.8487, 0.8941, 0.4471], ["Br", "1a", 0.9309, 0.3073, 0.8872]], "relaxed_in": "r²SCAN+U+rVV10 (U = 1.7 eV on Mn)", "starting_structure": "a calculated one from the Alexandria database"}, "ground_state": {"method": "r²SCAN+U+rVV10", "program": "dft", "energy_above_hull_meV_per_atom": 117, "band_gap_eV": 0.28, "magnetic_order": "antiferromagnetic"}, "notes_on_the_results": {"notes": ["The remaining notes are on the crystal's structure and ground state.", "The crystal's relaxation began in space group C2/c with 14 atoms in the primitive cell, and didn't keep that symmetry.", "The pattern of the opposed spins is in doubt, since the order that was lowest in rougher runs seems to lack a change of structure by which the ground state gained."]}, "run_times": {"this_property": ["HSE06 single point with band energies, 3 runs (28 atoms, 12 k-points, spin-polarised): from 3.8 min (bands at 14 k-points) to 4.9 min (bands at 8 k-points) on 32 vCPUs (Intel Xeon), summing to 13 min.", "PBEsol+U single point, 2 runs (28 atoms, 9 k-points, spin-polarised): 19 to 48 s each on 4 vCPUs (Intel Xeon).", "PBEsol+U search for the lowest filling of the orbitals (28 atoms, 9 k-points, spin-polarised, light settings): 4.3 min on 4 vCPUs (Intel Xeon).", "Together these used 7.1 vCPU-hours."]}}